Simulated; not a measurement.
{"formula": "AgScS2", "space_group": "P3m1", "property": "band gap under pressure", "method": {"name": "r²SCAN, from cells of slightly less and more volume with the shape and atoms relaxed, at 0 K", "program": "dft", "known_error": "In our tests of r²SCAN on nine mostly stiff crystals without moments, the gap's dE/d ln V was on average 1.0 eV from the measured one and its dE/dP 7 meV per GPa, though a soft crystal's error per GPa can be many times that."}, "notes": ["The remaining notes are on the crystal's structure and ground state.", "r²SCAN puts Cu's and Ag's filled d levels too high, so such a compound's gap is typically 0.6 to 1.1 eV too narrow, and can close."], "structure": {"cell": {"a": 3.78, "c": 6.751}, "sites": [["Ag", "1a", 0, 0, 0], ["Sc", "1b", "1/3", "2/3", 0.4436], ["S", "1a", 0, 0, 0.6405], ["S", "1c", "2/3", "1/3", 0.2251]], "relaxed_in": "r²SCAN", "starting_structure": "a calculated one from the Alexandria database"}, "values": {"gap_slope_with_pressure_meV_per_GPa": -31.1, "gap_slope_with_log_volume_eV": 2.3, "least_direct_gap_slope_with_log_volume_eV": 1.01, "hydrostatic_bulk_modulus_GPa": 74.0}, "ground_state": {"method": "r²SCAN", "program": "dft", "energy_above_hull_meV_per_atom": 0, "band_gap_eV": 1.83, "magnetic_order": "none"}, "notes_on_the_results": {"notes": ["With 2% less and more volume (steps of 0.02 in ln V), and the shape and atoms relaxed, the pressure changes by +1.55 and −1.41 GPa, which is a bulk modulus of 74.0 GPa. Each 1% of volume changes a by 0.37% and c by 0.27%.", "The r²SCAN gap changes by −47 meV when squeezed and by +45 meV when stretched, so dE/d ln V is 2.30 eV and dE/dP is −31.1 meV per GPa.", "The least direct gap changes by −22 meV when squeezed and by +18 meV when stretched, so its dE/d ln V is 1.01 eV and its dE/dP is −13.7 meV per GPa."]}, "run_times": {"this_property": ["r²SCAN relaxation in a fixed cell, 5 runs (4 atoms, 576 k-points): from 14 s (1 step) to 36 s (4 steps) on 4 vCPUs (Intel Xeon), summing to 2.0 min.", "r²SCAN single point with band energies, 3 runs (4 atoms, 144 k-points, bands at 51 k-points): 10 to 11 s each on 4 vCPUs (Intel Xeon), summing to 31 s.", "Together these used 10 vCPU-minutes."]}}